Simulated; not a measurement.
{"formula": "Cu2In2O5", "space_group": "Pna2_1", "property": "spontaneous polarisation and its reversal", "method": {"name": "r²SCAN, with a search for a non-polar structure from which the Berry phase could be followed, at 0 K", "program": "The DFT code, with our own scripts for that search", "known_error": "The error of these figures isn't known, since our tests against measurement counted no such run."}, "notes": ["The remaining notes are on the crystal's structure and ground state.", "r²SCAN can choose the wrong magnetic order, or give one to a crystal that really has none."], "caution": "The crystal's structure or ground state is in some doubt; see the notes after the results.", "structure": {"cell": {"a": 10.576, "b": 3.296, "c": 12.301}, "sites": [["Cu", "4a", 0.0095, 0.1631, 0], ["Cu", "4a", 0.2401, 0.3466, 0.1062], ["In", "4a", 0.0384, 0.2907, 0.718], ["In", "4a", 0.2117, 0.2885, 0.3886], ["O", "4a", 0.071, 0.2115, 0.1503], ["O", "4a", 0.0776, 0.7755, 0.3593], ["O", "4a", 0.1244, 0.1893, 0.5528], ["O", "4a", 0.1723, 0.7911, 0.7467], ["O", "4a", 0.1787, 0.295, 0.9558]], "relaxed_in": "r²SCAN", "starting_structure": "a measured one from the Crystallography Open Database"}, "values": {"spontaneous_polarisation_μC_per_cm2": null, "switching_barrier_upper_bound_meV_per_atom": null, "polar_well_depth_upper_bound_meV_per_atom": null, "ideal_switching_field_upper_bound_MV_per_cm": null}, "ground_state": {"method": "r²SCAN", "program": "dft", "energy_above_hull_meV_per_atom": 25, "magnetic_order": "antiferromagnetic"}, "notes_on_the_results": {"notes": ["No polarisation or barrier is given. The reference is a non-polar structure halfway to the reversed crystal, but it came out with no gap, or one under 0.15 eV, which in a magnet may be a failing of the calculation. Routes that move the atoms far, as a large turn of a group does, or that shear the cell much, as sliding layers do, aren't tried.", "Relaxed with its symmetry held, the reference has space group P2/c, and came out 14.5 meV per atom above the crystal.", "With its own axes and origin, it has a = 12.303 Å, b = 3.289 Å, c = 10.574 Å and beta = 90.1°, with Cu at 4g (0.0508, 0.4879, 0.129), Cu at 4g (0.4471, 0.0928, 0.8846), In at 4g (0.1652, 0.0021, 0.4131), In at 4g (0.335, 0.4592, 0.1632), O at 2a (0, 0, 0), O at 2f (0.5, 0.5597, 0.25), O at 4g (0.0967, 0.4973, 0.306), O at 4g (0.1929, 0.4905, 0.0479), O at 4g (0.3066, 0.0346, 0.7971) and O at 4g (0.4025, 0.0432, 0.5534).", "The calculations for this reference didn't settle, so no depth is given for the polar well.", "The remaining notes are on the crystal's structure and ground state.", "Without a U, the gap in r²SCAN of a compound with moments on an open d shell can be several times too narrow."]}, "run_times": {"this_property": ["r²SCAN relaxation, 2 runs (36 atoms, spin-polarised): 2.0 min (56 k-points, 2 steps) and 3.1 min (24 k-points, 6 steps) on 16 vCPUs.", "r²SCAN single point (36 atoms, 96 k-points, spin-polarised): 91 s on 16 vCPUs (Intel Xeon).", "Together these used 1.8 vCPU-hours."]}}